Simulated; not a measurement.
{"formula": "K2Cu2USe4", "space_group": "C2/m", "property": "magnetic ordering temperature, exchange couplings and magnons", "method": {"name": "r²SCAN+rVV10 fit to collinear orders' energies, with a classical Monte Carlo", "program": "The DFT code and UppASD 6.0.2", "known_error": "Our tests had too few crystals with such spins to give its error."}, "notes": ["These values belong to the calculated collinear order, which may well not be the real one, and another order would have others.", "The couplings are from the energies of collinear orders, with the relaxed crystal held. 14 runs were made, in cells of up to 36 atoms. The k-meshes have 24 to 48 points.", "The Curie–Weiss temperature is much rougher than an ordering temperature, and can have the wrong sign where couplings compete.", "With the same couplings, quantum spins S would have mean-field and Curie–Weiss temperatures (S + 1)/S times as large as these classical ones.", "The remaining notes are on the crystal's structure and ground state.", "A partly filled 5f shell has several states in r²SCAN, and a calculation can end in one that is up to 0.1 eV per atom above the lowest, with another gap and another ranking of the magnetic orders.", "The ground state's moments on uranium are the spins alone, without the orbital moments that spin–orbit coupling brings. The real moments on uranium, and their order, may be quite different, or they may vanish.", "r²SCAN puts the filled 5f levels of uranium too high and the empty ones too low, so the real gap may be much wider than r²SCAN's.", "r²SCAN+rVV10 can choose the wrong magnetic order, or give one to a crystal that really has none."], "caution": "Some of these results are doubtful; see the notes after them.", "values": {"neel_temperature_K": null}, "structure": {"cell": {"a": 14.761, "b": 4.08, "c": 7.798, "beta": 109.92}, "sites": [["K", "4i", 0.1349, 0, 0.5624], ["Cu", "4i", 0.3172, 0, 0.0112], ["U", "2a", 0, 0, 0], ["Se", "4i", 0.2014, 0, 0.1818], ["Se", "4i", 0.4786, 0, 0.2403]], "relaxed_in": "r²SCAN+rVV10", "starting_structure": "a calculated one from the Alexandria database"}, "ground_state": {"method": "r²SCAN+rVV10", "program": "dft", "energy_above_hull_meV_per_atom": 0, "magnetic_order": "antiferromagnetic"}, "notes_on_the_results": {"notes": ["Because of the f moments of U, none of the figures below is given as a value.", "They are fitted to E = −Σ J e·e over pairs of unit vectors, so a positive J favours parallel spins. There are 4 couplings, out to 8.2 Å, which take in those of longer bonds. The fit misses the energies by 0.06 meV per spin, where those energies span 18 meV per spin. The spins are U 2.0 μB, by the orders' net moments. Spin–orbit coupling is left out, and the functional describes the f moments of U badly, so what follows may be far from the truth.", "The chief couplings in meV, each with the first atom's number of such neighbours and how their spins lie: U–U +8.2 (2 at 4.08 Å, parallel), −0.6 (4 at 7.66 Å, opposed), −0.06 (2 at 7.80 Å, parallel), +0.16 (2 at 8.16 Å, parallel).", "All of one atom's couplings add up to: U +19.0 meV. In such a sum each counts as positive where it favours this order. In the model, parallel spins lie 2.5 meV per spin above this order, with the structure held.", "Cooled in UppASD, the model ends in another collinear order, 0.12 meV per spin below this order. That gain is 1.3% of the cooled state's energy. In that state the U–U pairs at 7.80 Å that are parallel in this order have a mean cosine of −1.00. The gain is under twice what the fit misses its own energies by, so it doesn't show which state is really lower.", "In a classical Monte Carlo (UppASD) the cooled state orders at 29 K, against 75 K in mean field. That state isn't the collinear order that was calculated. In one direction its order has next to no stiffness, since its layers or chains are hardly coupled or since couplings cancel, and a lone layer or chain of such spins never quite orders. So the Monte Carlo's figure is only an estimate: the temperature at which the order spreads across the finite sample that was simulated, or across one of its layers. Whether and where the real crystal orders would depend on its anisotropy and on quantum fluctuations, which are left out. The Curie–Weiss temperature is +55 K for these classical spins.", "The remaining notes are on the crystal's structure and ground state.", "The ground state's band edges weren't searched for again with spin–orbit coupling, so its gap with that may be too wide."]}, "run_times": {"this_property": ["r²SCAN+rVV10 single point, 14 runs (spin-polarised): from 20 s (18 atoms, 48 k-points) to 2.6 min (36 atoms, 36 k-points) on 16 vCPUs, summing to 16 min.", "UppASD, classical Heisenberg Monte Carlo temperature scan with the model's ground state (2 spins and 10 couplings per cell, supercells of some thousands of spins): 23 s on 16 vCPUs (AMD EPYC).", "Together these used 4.3 vCPU-hours."]}}